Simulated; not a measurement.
{"formula": "C13H9ClN2O2", "space_group": "P2_1", "property": "relaxed structure and formation energy", "method": {"name": "r²SCAN+rVV10", "program": "dft", "known_error": "On molecular and organic crystals with hydrogen in our tests, none with a Hubbard U, it put 14 formation energies 0.1 eV per atom below their measured enthalpies, and made volumes 5% too small, on average. Its competing phases and elements may have used any of our builds. Put on one zero, their energies agreed within 0.13 meV per atom in nine of ten, but about one magnetic run in fifty ended in another state."}, "notes": ["The hull is built from a list of measured and predicted phases of these elements, in the same method. Most of those were relaxed by a learned potential and then loosely by DFT, which in a few left the potential's cell as it was.", "The formation energy leaves out zero-point energy, which matters with so much hydrogen.", "The cohesive energy is relative to free atoms, and not to free molecules.", "An organic compound can lie far above the hull and still keep, since its bonds change only over high barriers.", "The groups are judged by their atoms' distances, and leave out bonds to metals.", "A label such as C1 counts that element's sites, in the structure's order.", "The formation energy is relative to graphite, H₂ molecules, O₂ molecules, N₂ molecules and Cl₂ molecules.", "Our list of phases has no other structure of this formula, so none was compared.", "In a crystal of molecules, the gap in r²SCAN+rVV10 was typically 35 to 45% narrower than by G₀W₀ in our tests."], "values": {"formation_energy_eV_per_atom": -0.089, "energy_above_hull_meV_per_atom": 337, "cohesive_energy_eV_per_atom": 5.19, "band_gap_eV": 2.09, "gap_is_direct": true, "least_direct_gap_eV": 2.09, "density_g_per_cm3": 1.63, "volume_Å3_per_atom": 9.82, "magnetic_order": "none", "covalent_groups_of_non_metals_per_formula_unit": {"C13H9ClN2O2": 1}, "dimensions_of_bonding": 0, "is_polar": true, "nearest_neighbours_Å": {"H–O": 0.99, "C–H": 1.08, "C–O": 1.23, "N–N": 1.26, "C–C": 1.37, "C–Cl": 1.74}, "neighbours": {"C1, C3, C4, C6, C10, C11 and C13": "1 H at 1.08 to 1.09 Å and 2 C at 1.37 to 1.41 Å (C–C–C 119 to 121°)", "C2 and C5": "2 C at 1.39 to 1.41 Å and 1 N at 1.40 Å", "C7": "1 H at 1.10 Å, 1 O at 1.23 Å and 1 C at 1.44 Å (O–C–C 123°)", "C8": "3 C (1 at 1.40, 1 at 1.42 and 1 at 1.44 Å)", "C9": "2 C at 1.39 Å (122° apart) and 1 Cl at 1.74 Å", "C12": "1 O at 1.33 Å and 2 C at 1.40 and 1.42 Å", "H1, H2, H3, H4, H5, H6, H7 and H9": "1 C at 1.08 to 1.10 Å", "H8": "1 O at 0.99 Å, facing 1 O at 1.78 Å (O–H···O 143°)", "O1": "1 C at 1.23 Å", "O2": "1 H at 0.99 Å and 1 C at 1.33 Å", "N1 and N2": "1 N at 1.26 Å and 1 C at 1.40 Å (N–N–C 114 to 115°)", "Cl": "1 C at 1.74 Å"}, "lowest_mixture_of_other_formulas": [{"formula": "C", "share_of_atoms": 0.463}, {"formula": "(NH4)2CO3·H2O", "space_group": "Pnma", "share_of_atoms": 0.315, "formation_energy_eV_per_atom": -0.855, "structure_is_from": "OQMD"}, {"formula": "NH4Cl", "space_group": "P-43m", "share_of_atoms": 0.222, "formation_energy_eV_per_atom": -0.706, "structure_is_from": "the Materials Project"}], "energy_above_that_mixture_meV_per_atom": 337}, "structure": {"cell": {"a": 3.698, "b": 5.716, "c": 25.142, "beta": 93.63}, "sites": [["C", "2a", 0.0412, 0, 0.1242], ["C", "2a", 0.0957, 0.9296, 0.1773], ["C", "2a", 0.1421, 0.856, 0.0833], ["C", "2a", 0.0841, 0.6077, 0.6464], ["C", "2a", 0.0977, 0.6775, 0.6994], ["C", "2a", 0.2522, 0.7115, 0.1891], ["C", "2a", 0.2224, 0.6712, 0.553], ["C", "2a", 0.2202, 0.7524, 0.6074], ["C", "2a", 0.2981, 0.6407, 0.0961], ["C", "2a", 0.2386, 0.9, 0.7131], ["C", "2a", 0.3548, 0.5664, 0.1488], ["C", "2a", 0.366, 0.9741, 0.6222], ["C", "2a", 0.3702, 0.0459, 0.6755], ["H", "2a", -0.0284, 0.4382, 0.635], ["H", "2a", 0.0833, 0.6681, 0.8849], ["H", "2a", 0.0986, 0.9096, 0.0421], ["H", "2a", 0.1016, 0.4977, 0.5445], ["H", "2a", 0.2885, 0.6585, 0.2303], ["H", "2a", 0.2396, 0.9529, 0.7544], ["H", "2a", 0.4778, 0.3979, 0.158], ["H", "2a", 0.5163, 0.5469, 0.4485], ["H", "2a", 0.5172, 0.7159, 0.3137], ["O", "2a", 0.3546, 0.7841, 0.5171], ["O", "2a", 0.4996, 0.62, 0.4128], ["N", "2a", -0.0281, 0.5198, 0.7367], ["N", "2a", 0.0204, 0.5868, 0.7845], ["Cl", "2a", 0.425, 0.4586, 0.0453]], "relaxed_in": "r²SCAN+rVV10", "before_relaxation": {"source": "a measured one from the Crystallography Open Database", "space_group": "P2_1", "cell": {"a": 3.849, "b": 5.818, "c": 25.437, "beta": 91.41}, "sites": [["C", "2a", 0.0154, 0, 0.1238], ["C", "2a", 0.0609, 0.9343, 0.1761], ["C", "2a", 0.1216, 0.8603, 0.0837], ["C", "2a", 0.1243, 0.6169, 0.649], ["C", "2a", 0.1444, 0.6821, 0.701], ["C", "2a", 0.2153, 0.7224, 0.1877], ["C", "2a", 0.2299, 0.6829, 0.5552], ["C", "2a", 0.2475, 0.76, 0.6095], ["C", "2a", 0.2747, 0.6517, 0.096], ["C", "2a", 0.2898, 0.8973, 0.7141], ["C", "2a", 0.3224, 0.5825, 0.1479], ["C", "2a", 0.3938, 0.9753, 0.6232], ["C", "2a", 0.4111, 0.041, 0.676], ["H", "2a", 0.0272, 0.4754, 0.64], ["H", "2a", 0.0884, 0.6406, 0.8841], ["H", "2a", 0.091, 0.9055, 0.0488], ["H", "2a", 0.1269, 0.5412, 0.5482], ["H", "2a", 0.2455, 0.6762, 0.2225], ["H", "2a", 0.3038, 0.9427, 0.7491], ["H", "2a", 0.4266, 0.4419, 0.1556], ["H", "2a", 0.475, 0.5864, 0.4444], ["H", "2a", 0.4946, 0.6829, 0.3147], ["O", "2a", 0.3411, 0.7913, 0.518], ["O", "2a", 0.4793, 0.6233, 0.4122], ["N", "2a", 0.0179, 0.525, 0.7387], ["N", "2a", 0.0606, 0.5911, 0.7859], ["Cl", "2a", 0.4099, 0.4733, 0.0456]]}}, "measured": ["Measured at 296 K: a = 3.849 Å, b = 5.818 Å, c = 25.437 Å and β = 91.41° (Acta Crystallographica E, 2005; COD 2207438). The relaxed volume is 6.9% smaller. In the measured cell, the relaxed fractional coordinates put every atom but H within 0.21 Å of its measured place, and every H within 0.31 Å. A measured place of H is often rough, above all where it was found with X-rays, which hardly see H and put it too near the atom that it is bonded to."], "notes_on_the_results": {"notes": ["DFT reaches this structure both by itself and after a learned potential has taken the relaxation's first steps. No distortion of lower symmetry was looked for, except any that an order of spins or orbitals brings, so the crystal may be unstable against one.", "Its volume ends 7% smaller than in the measured structure from which it began. The calculation leaves out thermal and zero-point expansion.", "The strongest bonds, judged by their lengths, form separate C₁₃H₉O₂N₂Cl groups, and the shortest contact between those is H–H at 2.12 Å. Between atoms other than H it is O–O at 2.87 Å.", "No moments survive from a start with parallel spins.", "The band gap is direct, at the zone-boundary point k = (0.5, 0, −0.5). The valence bands are as high at a point near k = (0.35, 0.14, −0.17), to within 0.01 eV. Here k is in the reciprocal axes of the conventional cell."]}, "run_times": {"relaxation_and_ground_state": ["The learned potential PET-MAD, first guess at the structure, which DFT may not use (54 atoms): 34 s on 4 vCPUs (AMD EPYC).", "r²SCAN+rVV10 single point, 2 runs (54 atoms, 20 k-points, spin-polarised): 18 to 30 s each on 16 vCPUs (Intel Xeon).", "r²SCAN+rVV10 relaxation, 5 runs (54 atoms): from 13 s (24 k-points, 2 steps) to 52 s (18 k-points, 10 steps) on 16 vCPUs, summing to 2.9 min.", "r²SCAN+rVV10 single point with band energies, 2 runs (54 atoms, 24 k-points): 43 s (bands at 59 k-points) and 45 s (bands at 46 k-points) on 16 vCPUs (Intel Xeon).", "Together these used 84 vCPU-minutes."]}}